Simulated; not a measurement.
{"film": "amorphous In–Ga–Zn oxide (In:Ga:Zn = 1:4:1)", "defect": "one added H", "method": "Plane-wave PAW DFT in VASP 6.6.1, with the potentials In_d, Ga_d_GW, Zn, O and H, at 450 eV, in a periodic amorphous cell of about 72 metal atoms, made self-consistent at the one k-point (¼, ¼, ¼). Each run begins with a rough one in PBEsol, which in a charged cell gives a BRMIX warning, as it starts from neutral atoms. Every run is a single point at a structure that r²SCAN relaxed in our DFT code, in a cell that a learned potential had quenched. A defect's structure is a minimum from a search about one site. It needn't be the lowest there, nor its charge the stable one. The cell has one defect for about 100 O, and a uniform background cancels any charge. Its O are matched to the perfect film's by the least movement, which also names any vacant site, and a distance from the defect is from the nearest of that site and its H. r²SCAN and LAK are meta-GGAs, and HSE06 is a screened hybrid. A quadrupole coupling, as NMR sees it, is C_Q = eQV_zz/h, where V_zz is the largest principal value in size of the electric field gradient at the nucleus, with the atoms at rest and no spin. η is that tensor's asymmetry, from 0 to 1, and near 1 the sign of C_Q means little. Q is 2.85783 for ²H, −25.58 for ¹⁷O, 772 for ¹¹⁵In, 107 for ⁷¹Ga and 122 for ⁶⁷Zn, in mb (Pyykkö, Mol. Phys. 116, 1328, 2018), the last good to 8%. The cores are frozen, so their polarisation is left out. The atoms described are any H, any hydroxyl's O, the nearest metal to any H on metal and, where electrons are trapped, the nearby metal or pair of metals whose spheres gain most s electrons in r²SCAN. Beside an H, those must also match the metals that hold the electrons in our DFT code. If that leaves no O or no metal, the most changed one is added, which is that within 4 Å whose 1s level the defect moves most, up or down. In, Ga and Zn count as bonded to O within 2.65, 2.35 and 2.5 Å, and to H within 2.45, 2.2 and 2.25, and H to O within 1.3.", "film's_making": "The film is modelled by 8 cubic, periodic and stoichiometric cells of 174 atoms, with no surface and no hydrogen of their own. A learned potential cooled each from a melt, at 10 K/ps from 1,900 to 700 K, at no pressure. r²SCAN relaxed the cells to zero pressure, though a cube keeps a shear stress of about 1 GPa, and aged them: it put a vacancy (neutral, and +2) or a proton at each O, or a hydride beside each metal atom, relaxed, undid that and relaxed again, and kept any form that was over 0.04 eV lower with no O–O or metal–metal bond. A wider search can still find lower ones. A sputtered or ALD film isn't made so, and its structure may differ.", "known_errors": "Against PySCF's r²SCAN with all electrons in 11 small molecules, the gradients at In, Ga and Zn were on average 10 to 12% too small with the usual potentials, and 2 to 4% with semicore ones, which free the next s and p shells. With either they were about 4% too small at O, and 3% too large at H. In four cells of amorphous InGaZnO₄, semicore potentials raised In's by 10%, Ga's by 9% and Zn's by 4%. No value here is corrected for that. In five defects' cells with the usual potentials, a cutoff of 600 eV or four k-points moved an element's in r²SCAN by under 1% on average. No larger cell was tried, and no second code has repeated a film.", "lab_check": "Against seven measured couplings of Zn, Ga and O in crystalline oxides and hydroxides, r²SCAN's median miss was 20%, which misses our bar of 15%, LAK's 20% and HSE06's 18%. r²SCAN's were 20 to 26% too small at three Ga, 43% at the one Zn, and up to 17% too large at three O. With semicore potentials, which we tried afterwards, its median miss was 18%. We found none at In or H, or in a film.", "series": "Quadrupole couplings: added H atoms in amorphous In–Ga–Zn oxide (In:Ga:Zn = 1:4:1)", "cell": {"name": "cell 2, site 131", "atoms_with_no_defect": "In12 Ga48 Zn12 O102", "side_Å": 12.82, "film's_density_g/cm³": 5.53}, "charge": "−1", "hydrogen_is": "H on metal", "atoms_within_4_Å_of_the_defect_or_described_below,_by_their_numbers_in_this_cell,_xyz_in_Å": "H 174: 0.00 0.00 0.00; Ga 29: 1.41 0.47 0.47; O 120: -1.25 1.94 0.64; Ga 37: -2.38 0.58 -0.09; O 85: -0.18 -1.25 -2.28; O 131: 2.39 -1.07 0.12; O 172: -0.17 -1.61 2.14; In 0: 0.89 -2.53 0.35; O 149: -1.57 1.47 -1.74; Ga 21: -0.43 0.54 -2.78; O 73: 2.14 1.99 -0.25; O 142: 1.64 0.79 2.32; O 95: -2.83 -1.03 -1.00; O 151: -2.78 -0.28 1.72; Ga 32: 0.54 -0.30 3.30; O 81: -0.88 -3.25 -0.33; Ga 48: -1.68 -2.37 -1.75; Ga 46: -1.05 3.11 -0.88; Zn 65: -1.33 2.10 2.47; Ga 24: -2.03 -1.78 2.47; O 162: 1.05 1.55 -3.38; O 107: 3.16 -0.12 -2.38; Ga 17: 3.16 -1.81 -1.62", "about_this_form": ["This form came from a search for H on metal, which usually isn't the lowest at this charge: in r²SCAN a hydroxyl beside a metal–metal bond is often lower."], "nuclei": [{"nucleus": "²H of atom 174", "is": "an H on metal", "neighbours_(and_how_many_O_each_metal_has)": "Ga at 1.56 Å (3 O); nearest O at 2.40 and 2.61 Å", "C_Q_MHz": {"r²SCAN": 0.08, "LAK": 0.083, "HSE06": 0.081}, "η": {"r²SCAN": 0.07, "LAK": 0.07, "HSE06": 0.07}}, {"nucleus": "¹⁷O of atom 120", "is": "the most changed O within 4 Å", "neighbours_(and_how_many_O_each_metal_has)": "Zn at 1.84 Å (4 O), Ga at 1.92 Å (5 O), Ga at 1.93 Å (5 O)", "from_the_defect_Å": 2.4, "in_the_perfect_film": "Ga at 1.88 Å (4 O), Zn at 1.91 Å (4 O), Ga at 1.91 Å (5 O)", "moved_from_there_Å": 1.1, "in_the_perfect_film_in_r²SCAN": {"C_Q_MHz": 6.19, "η": 0.34}, "C_Q_MHz": {"r²SCAN": 5.27, "LAK": 5.01, "HSE06": 5.4}, "η": {"r²SCAN": 0.23, "LAK": 0.23, "HSE06": 0.24}}, {"nucleus": "⁷¹Ga of atom 29", "is": "the nearest metal to an H on metal", "neighbours": "O at 1.83, 1.86 and 1.89 Å; H at 1.56 Å; nearest metal Zn at 2.99 Å", "from_the_defect_Å": 1.56, "in_the_perfect_film": "O at 1.80, 1.83, 1.87 and 1.88 Å; nearest metal Ga at 2.96 Å", "moved_from_there_Å": 0.41, "in_the_perfect_film_in_r²SCAN": {"C_Q_MHz": 14.1, "η": 0.9}, "C_Q_MHz": {"r²SCAN": -20.7, "LAK": -20.7, "HSE06": -21.1}, "η": {"r²SCAN": 0.79, "LAK": 0.79, "HSE06": 0.79}}], "other_atoms_within_4_Å": {"columns": "the atom (and its neighbours), its distance from the defect in Å, C_Q in MHz in the perfect film in r²SCAN, the same here in r²SCAN, LAK and HSE06, and η here in r²SCAN", "rows": ["Ga 37 (5 O) 2.45 -14.4 -19.3 -19.5 -20.0 0.77", "O 85 (Ga3) 2.61 -4.11 -3.86 -3.69 -3.94 0.83", "O 131 (InGa2, was InGa) 2.62 5.14 4.31 3.93 4.53 0.17", "O 172 (InGa2Zn) 2.69 5.14 5.12 4.92 5.24 0.10", "In 0 (5 O) 2.70 -266 -277 -276 -294 0.91", "O 149 (Ga3) 2.76 5.99 4.86 4.55 5.01 0.38", "Ga 21 (4 O) 2.87 15.5 -14.8 -14.9 -15.5 0.82", "O 73 (Ga2Zn) 2.93 4.80 5.26 4.90 5.46 0.46", "O 142 (Ga3) 2.95 5.62 5.67 5.31 5.88 0.26", "O 95 (Ga3) 3.18 5.26 5.40 5.00 5.64 0.42", "O 151 (InGa2) 3.28 5.06 5.15 4.84 5.33 0.44", "Ga 32 (4 O) 3.36 -13.9 -14.5 -14.4 -15.0 0.58", "O 81 (In2Ga) 3.39 5.24 5.34 4.89 5.64 0.43", "Ga 48 (5 O) 3.39 -8.9 -8.1 -8.0 -8.3 0.26", "Ga 46 (5 O, was 4 O) 3.40 -17.6 12.2 12.3 12.7 0.75", "Zn 65 (4 O) 3.51 25.2 -26.2 -26.5 -27.2 0.85", "Ga 24 (4 O) 3.66 -5.3 -7.9 -7.9 -8.1 0.37", "O 162 (InGa2) 3.86 6.49 6.40 6.04 6.59 0.22", "O 107 (Ga2Zn) 3.96 4.83 4.72 4.38 4.90 0.46", "Ga 17 (5 O, was 4 O) 3.98 -27.5 -19.8 -20.0 -20.5 0.48"]}, "run_times": ["r²SCAN ground state, with core levels and field gradients, in VASP, 2 runs (174 to 175 atoms): 726 to 947 s each on 16 vCPUs (AMD EPYC).", "LAK ground state, with core levels and field gradients, in VASP (175 atoms): 724 s on 16 vCPUs (Intel Xeon).", "HSE06 ground state, with core levels and field gradients, in VASP (175 atoms): 3,619 s on 16 vCPUs (AMD EPYC)."]}